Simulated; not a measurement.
{"formula": "Ca5MgAg6", "space_group": "Immm", "property": "electric field gradients and quadrupole couplings", "method": {"name": "r²SCAN", "program": "dft", "known_error": "In our tests on 74 crystals, 83 quadrupole couplings of various elements lay typically 10% from the measured ones, and within 25% four times in five, though small ones can be far off."}, "notes": ["The gradients are for atoms at rest. Vzz is the tensor's principal value of largest size. A coupling is the size of eQVzz/h, for the isotope's tabulated quadrupole moment Q (Stone, IAEA, INDC(NDS)-0833, 2021). A site's number counts its element's sites in the structure's order."], "caution": "Some of these results are doubtful; see the notes after them.", "structure": {"cell": {"a": 5.202, "b": 7.162, "c": 15.402}, "sites": [["Ca", "2a", 0, 0, 0], ["Ca", "4i", 0, 0, 0.3243], ["Ca", "4j", 0.5, 0, 0.1619], ["Mg", "2d", 0.5, 0, 0.5], ["Ag", "4h", 0, 0.2148, 0.5], ["Ag", "8l", 0, 0.2734, 0.1559]], "relaxed_in": "r²SCAN", "starting_structure": "a calculated one from the Alexandria database"}, "values": {"sites": {"Ca1": {"Vzz_1e21_V_per_m2": -0.94, "asymmetry": 0.51, "isotope": "43Ca", "quadrupole_coupling_size_MHz": 0.927, "highest_NQR_line_MHz": 0.193}, "Ca2": {"Vzz_1e21_V_per_m2": 0.77, "asymmetry": 0.94, "isotope": "43Ca", "quadrupole_coupling_size_MHz": 0.758, "highest_NQR_line_MHz": 0.147}, "Ca3": {"Vzz_1e21_V_per_m2": null}, "Mg": {"Vzz_1e21_V_per_m2": 0.42, "asymmetry": 0.5, "Vzz_axis": "along b", "isotope": "25Mg", "quadrupole_coupling_size_MHz": 2.02, "highest_NQR_line_MHz": 0.579}, "Ag1": {"Vzz_1e21_V_per_m2": -5.57, "asymmetry": 0.72}, "Ag2": {"Vzz_1e21_V_per_m2": -2.92, "asymmetry": 0.1}}}, "ground_state": {"method": "r²SCAN", "program": "dft", "energy_above_hull_meV_per_atom": 40, "magnetic_order": "none"}, "notes_on_the_results": {"notes": ["In 10²¹ V/m², Vzz comes out as +0.07 (asymmetry 0.11) at Ca3. That isn't given as a value, since it changes much with the k-points.", "At Mg, a coarser mesh of k-points changes the gradient by 6%.", "At Ca1, Ca2, Ag1 and Ag2, a coarser mesh of k-points may change the gradient by up to a quarter, or by 0.04 × 10²¹ V/m² where it is small.", "Where the asymmetry is near 1, Vzz's sign and axis say little."]}, "run_times": {"this_property": ["r²SCAN single point with electric field gradients, 2 runs (12 atoms): 12 s (320 k-points) and 18 s (648 k-points) on 16 vCPUs."]}}